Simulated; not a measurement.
{"formula": "AgSbTe2", "space_group": "P4/mmm", "property": "band gap", "method": {"name": "HSE06, without phonons or spin–orbit coupling, but for the values that name the coupling", "program": "dft", "known_error": "In our tests HSE06 closed several narrow gaps, of up to 0.3 eV, and an optical one of 0.75 eV. A zero can also be false where the real crystal has a lower symmetry."}, "notes": ["The calculation keeps the crystal's symmetry, so it could miss a gap that needs orbitals or charges to order, or atoms to pair."], "caution": "The crystal's structure or ground state is in some doubt; see the notes after the results.", "values": {"band_gap_eV": 0.0, "band_gap_with_spin_orbit_eV": 0.0}, "measured": ["Measured on AgSbTe2 (Fm-3m): band gap 0.01 eV (very narrow gap, indirect).", "Measured on AgSbTe2 (rocksalt, Fm-3m): band gap 0.01 eV.", "Measured on AgSbTe2 (alloy, Fm-3m): band gap 0.38 eV (infrared diffuse reflectance edge)."], "structure": {"cell": {"a": 4.294, "c": 6.012}, "sites": [["Ag", "1a", 0, 0, 0], ["Sb", "1d", 0.5, 0.5, 0.5], ["Te", "1b", 0, 0, 0.5], ["Te", "1c", 0.5, 0.5, 0]], "relaxed_in": "r²SCAN+rVV10", "starting_structure": "a calculated one from the Materials Project"}, "ground_state": {"method": "r²SCAN+rVV10", "program": "dft", "energy_above_hull_meV_per_atom": 67, "band_gap_eV": 0.0, "band_gap_with_spin_orbit_eV": 0.0, "magnetic_order": "none"}, "notes_on_the_results": {"notes": ["When HSE06 is made self-consistent with spin–orbit coupling, there is still no gap.", "The remaining notes are on the crystal's structure and ground state.", "Another structure of this formula, one from the Materials Project in space group R-3m, lies 57 meV per atom below the crystal."]}, "run_times": {"this_property": ["HSE06 single point with band energies (4 atoms, 245 k-points, bands at 13 k-points): 97 s on 16 vCPUs (AMD EPYC).", "HSE06 single point (4 atoms, 245 k-points): 26 s on 16 vCPUs (AMD EPYC).", "r²SCAN+SOC single point with band energies (4 atoms, 256 k-points, with a search for the band edges over many further k-points): 11 s on 16 vCPUs (AMD EPYC).", "HSE06+SOC single point with band energies (4 atoms, 245 k-points, bands at 5 k-points): 3.7 min on 16 vCPUs (AMD EPYC).", "r²SCAN single point, 2 runs (4 atoms): 3 s (96 k-points) and 9 s (1,936 k-points) on 4 vCPUs (AMD EPYC).", "r²SCAN single point with band energies (4 atoms, 392 k-points, bands at 193 k-points): 7 s on 4 vCPUs (AMD EPYC).", "Together these used 97 vCPU-minutes."]}}